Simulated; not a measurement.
{"formula": "Ti2AlC", "space_group": "P6_3/mmc", "property": "sound speeds, the Debye temperature, and rough estimates of the thermal conductivity", "method": {"name": "Christoffel's equation for sound, starting from the crystal as relaxed in OFR2", "program": "VASP 6.6.1", "run_in": "OFR2", "by_quantity": ["Debye temperature, longitudinal speed of sound, transverse speed of sound: OFR2, from the elastic constants"], "in_general": "The elastic constants, from strained cells in the ground state's own method, give the speeds and the Debye temperature. Cahill's model gives the conductivity of a glass, and Slack's formula a rough one for the crystal, with no scattering calculated and the anharmonicity guessed from Poisson's ratio. In our test on 51 measured crystals, with r²SCAN's elastic constants, Slack's was typically off by a factor of 2.6, either way. The ground state's own program gives the stresses. Our own scripts fit the elastic constants to them, and apply the published formulas."}, "structure": {"cell": {"a": 3.048, "c": 13.642}, "sites": [["Ti", "4f", "1/3", "2/3", 0.5841], ["Al", "2c", "1/3", "2/3", 0.25], ["C", "2a", 0, 0, 0]], "relaxed_in": "OFR2", "starting_structure": "a calculated one from the Materials Project"}, "values": {"longitudinal_sound_speed_of_a_polycrystal_in_km/s": 8.71, "shear_sound_speed_of_a_polycrystal_in_km/s": 5.46, "Debye_mean_of_the_sound_speeds_in_km/s": 6.01, "highest_sound_speed_in_any_direction_in_km/s": 8.86, "lowest_sound_speed_in_any_direction_in_km/s": 5.38, "acoustic_impedance_of_a_polycrystal_in_MRayl": 35.5, "Debye_temperature_from_the_elastic_constants_in_K": 747, "least_lattice_thermal_conductivity_at_300_K_by_Cahill's_model_in_W/(m_K)": 1.4, "lattice_thermal_conductivity_at_300_K_by_Slack's_formula_in_W/(m_K)": null}, "notes_on_the_results": {"notes": ["Sound, from the elastic constants by VASP's OFR2: in a polycrystal 8.71 km/s lengthwise and 5.46 in shear, from a bulk modulus of 147 GPa, a shear modulus of 122 GPa and a density of 4.08 g/cm³. Its acoustic impedance is 35.5 MRayl.", "The three waves' speeds in km/s are 8.86, 5.58 and 5.38 along a; 8.47, 5.38 and 5.38 along c. Over all directions they range from 5.38 to 8.86.", "Debye temperature: 747 K, from a mean speed of 6.01 km/s, which is over the single crystal's directions and weights the slowest waves most.", "Cahill's model gives 1.40 W/(m K) at 300 K for the conductivity that its lattice would have as a glass, which is roughly the least that it could have.", "In OFR2 it is a metal, whose electrons carry and scatter heat, so Slack's estimate is left out."]}, "run_times": {"this_calculation": ["The learned potential PET-OMat, finite-difference Hessian to precondition DFT's relaxation, 4 runs (8 atoms): 8 to 12 s each on 4 vCPUs (AMD EPYC), summing to 40 s.", "VASP, OFR2 relaxation in a fixed cell for the elastic constants, 2 runs (8 atoms, 2,420 k-points, 3 steps): 7.3 to 9.6 min each on 16 vCPUs (AMD EPYC).", "VASP, OFR2 relaxation in a fixed cell for the elastic constants, 2 runs (8 atoms, 2,420 k-points, 3 steps): 16 to 40 min each on 32 vCPUs (AMD EPYC).", "Together these used 34 vCPU-hours."]}}